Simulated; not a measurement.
{"formula": "Sr3SnN", "space_group": "C2/m", "property": "spin–orbit splittings at the band edges", "method": {"name": "r²SCAN with spin–orbit coupling", "program": "dft", "known_error": "In our tests on 11 semiconductors with no atom heavier than tellurium, r²SCAN's split-off energies were typically 5% under the measured ones (in Carrier and Wei, arXiv:cond-mat/0403409), while its gaps are usually too narrow, and its spin splittings have had only one test against measurement (Sakano et al., arXiv:1205.3005)."}, "notes": ["The bands, and so the gap, were made self-consistent with spin–orbit coupling, with no atom moved.", "The crystal has an inversion, which with time reversal keeps every level twofold, so no band's spins are split.", "Coordinates of k are in the reciprocal axes of the conventional cell."], "caution": "The crystal's structure or ground state is in some doubt; see the notes after the results.", "structure": {"cell": {"a": 11.989, "b": 7.824, "c": 6.568, "beta": 104.53}, "sites": [["Sr", "4i", 0.1628, 0, 0.3248], ["Sr", "8j", 0.0847, 0.2154, 0.7895], ["Sn", "4i", 0.3627, 0, 0.7989], ["N", "2a", 0, 0, 0], ["N", "2c", 0, 0, 0.5]], "relaxed_in": "r²SCAN+rVV10", "starting_structure": "a calculated one from the Open Quantum Materials Database"}, "values": {"r²SCAN_gap_without_the_coupling_eV": 0.34, "r²SCAN_gap_with_the_coupling_eV": 0.28, "valence_top_at": "Γ", "conduction_bottom_at": "near k = (0.44, 0.01, 0.18)", "valence_spin_splitting_meV": 0, "valence_spin_splitting_coefficient_α_eV_Å": 0, "conduction_spin_splitting_meV": 0, "conduction_spin_splitting_coefficient_α_eV_Å": 0}, "ground_state": {"method": "r²SCAN+rVV10", "program": "dft", "energy_above_hull_meV_per_atom": 23, "magnetic_order": "none"}, "notes_on_the_results": {"notes": ["Without the coupling, neither edge is a threefold level that lies clear of the other bands, so no split-off energy is given.", "The remaining notes are on the crystal's structure and ground state.", "Another structure of this formula, one from OQMD in space group Pm-3m, lies 12 meV per atom below the crystal.", "In r²SCAN+rVV10, a gap as narrow as this crystal's is often half the real one, or less."]}, "run_times": {"this_property": ["r²SCAN single point, 2 runs (10 atoms): 13 s (30 k-points) and 27 s (144 k-points) on 4 vCPUs (Intel Xeon).", "r²SCAN single point with band energies (10 atoms, 72 k-points, bands at 133 k-points): 21 s on 16 vCPUs (Intel Xeon).", "r²SCAN single point with band energies, 3 runs (10 atoms, 72 k-points): from 24 s (bands at 17 k-points) to 31 s (bands at 30 k-points) on 4 vCPUs (Intel Xeon), summing to 82 s.", "r²SCAN+SOC single point with band energies (10 atoms, 60 k-points, with a search for the band edges over many further k-points): 24 s on 16 vCPUs (Intel Xeon).", "Together these used 20 vCPU-minutes."]}}